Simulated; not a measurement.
{"formula": "Cr2ZnC", "space_group": "P6_3/mmc", "property": "plasma frequency and Fermi velocity", "method": {"name": "r²SCAN", "program": "The DFT code and BoltzTraP2 26.3.1", "known_error": "In our tests on 28 metals, its plasma frequencies missed the measured ones by 13% in the median and were mostly too high, most of all in the magnets Fe and FeSn, at 1.7 and 2.6 times the measured."}, "notes": ["BoltzTraP2 interpolated the bands from 504 irreducible k-points. The sums over the Fermi surface are at 300 K, without spin–orbit coupling, averaged over magnetic domains. The plasma frequency is Drude's, unscreened. All electrons are taken to have one mean free path λ, which isn't calculated. Correlations that make electrons heavier are left out.", "These are the figures of the magnetic order that is given, and can change much with that order.", "The remaining notes are on the crystal's structure and ground state.", "r²SCAN puts the magnetic metals Cr, Fe and Co too low in energy beside many of their compounds, so one that has been made can seem unstable, most of all where that element is among its competing phases.", "r²SCAN can give a metal moments that are too large, or that the real one lacks, and can choose the wrong order."], "caution": "The crystal's structure or ground state is in some doubt; see the notes after the results.", "values": {"plasma_frequency_eV": 3.02, "rms_fermi_velocity_1e5_m_per_s": 2.79, "resistivity_times_mean_free_path_1e-16_ohm_m2": 15.5, "lowest_plasma_frequency_eV": 1.23, "highest_plasma_frequency_eV": 3.6, "resistivity_times_mean_free_path_along_best_axis_1e-16_ohm_m2": 11.0, "resistivity_times_mean_free_path_along_worst_axis_1e-16_ohm_m2": 82.4}, "structure": {"cell": {"a": 2.847, "c": 12.877}, "sites": [["Cr", "4f", "1/3", "2/3", 0.5851], ["Zn", "2c", "1/3", "2/3", 0.25], ["C", "2a", 0, 0, 0]], "relaxed_in": "r²SCAN", "starting_structure": "a calculated one from the Open Quantum Materials Database"}, "ground_state": {"method": "r²SCAN", "program": "dft", "energy_above_hull_meV_per_atom": 73, "magnetic_order": "antiferromagnetic"}, "notes_on_the_results": {"notes": ["The plasma frequency is 3.60 eV in the ab plane and 1.23 along c, with a root mean square of 3.02. On their own k-mesh, these sums have 0.51 states per eV and atom at the Fermi level.", "The resistivity times λ is 11.0 × 10⁻¹⁶ Ω m² in the ab plane and 82.4 along c, with a harmonic mean of 15.5.", "The remaining notes are on the crystal's structure and ground state.", "In its magnetic order, a distortion strains the crystal by up to 0.5% and shifts atoms by up to 0.05 Å, which is averaged out in the structure that is given."]}, "run_times": {"this_property": ["r²SCAN single point with band energies, 5 runs (16 atoms, 504 k-points, spin-polarised): from 23 s (bands at 90 k-points) to 46 s (bands at 320 k-points) on 16 vCPUs, summing to 2.9 min.", "BoltzTraP2, band interpolation and Boltzmann transport, 3 runs (16 atoms, 18 bands): from 7 s (90 irreducible k-points) to 9 s (504 irreducible k-points) on 4 vCPUs (AMD EPYC), summing to 24 s.", "Together these used 48 vCPU-minutes."]}}